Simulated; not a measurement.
{"formula": "Zr2PdPtCu2In2", "space_group": "P-4m2", "property": "optical response and colour of a metal", "method": {"name": "r²SCAN", "program": "dft", "known_error": "In our tests on 21 metals, its reflectance near 633 nm missed the measured one by 4 percentage points in the median, but by 19 to 28 in copper, TiN and AuAl₂, and in an earlier test by 38 in VN."}, "notes": ["The spectrum is that of independent particles, without local fields or spin–orbit coupling. The free electrons' damping isn't calculated, but taken as 0.1 eV. The transitions between bands are smeared by 0.1 eV, and their lifetimes, which would smooth peaks and dips, are left out.", "A reflectance is a flat surface's at normal incidence, and the colour is that of its mirror reflection in daylight. They and ε are means over polarisations. The film is free-standing and has that mean ε, and the sunlight is AM1.5G. The sphere is far smaller than the wavelength, and a value for a range is a mean over photon energy. The dip is the lowest clear local minimum from 390 to 750 nm, and its place is only rough.", "r²SCAN puts the filled d bands of Cu too high, so any transitions from them begin too low, in a true metal by some tenths of an eV.", "The lowest plasmon is taken as the first energy at which ε₁ rises through zero with an ε₂ under 2, or under 5 if that zero is sharp. The strongest peak of energy loss can lie far higher. Over 8 eV ε₁ often grazes zero, so the plasmon can be many eV wide, and another zero could have counted. Its energy hasn't been tested against measurement."], "values": {"unscreened_plasma_energy_of_free_electrons_eV": 3.44, "least_unscreened_plasma_energy_over_polarisations_eV": 3.36, "polarisation_of_plasmon_and_onset": "none, as they are those of the mean ε", "lowest_plasmon_eV": 13.34, "interband_onset_eV": null, "reflectance_percent": {"450 nm": 42, "550 nm": 42, "633 nm": 47, "650 nm": 50}, "permittivity_at_633_nm": {"ε1": 1.2, "ε2": 15}, "dip_in_reflectance": {"wavelength_nm": 430, "reflectance_percent": 40}, "interband_ε2": {"0.5 eV": 3.1, "0.75 eV": 14, "1 eV": 38, "1.25 eV": 31, "1.5 eV": 27, "2 eV": 14, "3 eV": 13, "5 eV": 14}, "colour_CIELAB": {"L*": 71, "a*": 4, "b*": 1, "C*": 4}, "sunlight_absorbed_by_an_opaque_piece_percent": 49, "daylight_through_a_10_nm_film_percent": 32, "width_of_hyperbolic_range_eV": 0.0, "absorption_of_a_small_sphere_in_water_um2_per_um3": {"400 to 700 nm": 14, "700 to 1350 nm": 4.7}, "mean_interband_ε2_from_800_to_2500_nm": 25}, "structure": {"cell": {"a": 4.597, "c": 6.505}, "sites": [["Zr", "2g", 0, 0.5, 0.2541], ["Pd", "1a", 0, 0, 0], ["Pt", "1c", 0.5, 0.5, 0.5], ["Cu", "1b", 0.5, 0.5, 0], ["Cu", "1d", 0, 0, 0.5], ["In", "2g", 0, 0.5, 0.7551]], "relaxed_in": "r²SCAN", "starting_structure": "a calculated one from the Open Quantum Materials Database"}, "ground_state": {"method": "r²SCAN", "program": "dft", "energy_above_hull_meV_per_atom": 28, "magnetic_order": "none"}, "notes_on_the_results": {"notes": ["The free electrons' plasma energy is 3.44 eV (3.5 across c and 3.4 along c). The mean ε₁ first rises through zero at 0.57 eV, but with an ε₂ of 8.6 that is too damped to count as a plasmon. The lowest zero that is sharp, or has little loss, is the plasmon at 13.34 eV.", "Up to 8 eV, the mean ε₂ of the transitions between bands has local peaks of 37 at 1.0 eV, 16 at 3.6 eV and 16 at 4.8 eV. It is already over 1 at 0.3 eV, the lowest energy that is looked at, so no onset is given. A clear window, in which it stays under 1 just above the plasmon, is looked for only where the plasmon lies under 5 eV.", "The absorption of a small sphere of it in water has no strong, clear peak between 0.5 and 5 eV, but rises to 37 μm² per μm³ by 5 eV. The sphere's plasmon needs ε₁ near −3.5 and a small ε₂.", "From 1.70 eV to 1.77 eV, ε₁ is negative for one polarisation and positive for another. But to count as hyperbolic it has to be larger in size than ε₂ in both, and no such range is 0.05 eV wide. Within that stretch it comes nearest at 1.72 eV, where ε is −0.48 + 22i across c and 0.56 + 22i along c."]}, "run_times": {"this_property": ["r²SCAN single point with independent-particle optics (8 atoms, 490 k-points, 245-point k-mesh for the optics, 126 bands, k·p interpolation between the k-points): 86 s on 4 vCPUs (AMD EPYC)."]}}